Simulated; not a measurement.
{"formula": "Sr5NbN5", "space_group": "Pbcm", "property": "elastic stiffness", "method": {"name": "r²SCAN, from the stresses under strains of about 1% with the atoms relaxed, at 0 K", "program": "dft", "known_error": "In our tests of r²SCAN on semiconductors and insulators without moments, the bulk modulus was typically 6% from the measured one (167 crystals), and the shear modulus 4%, mostly too high (57)."}, "notes": ["The constants are the independent ones, in Voigt's notation, with x along a and y in the plane of a and b.", "The first three moduli are a polycrystal's, as Hill's means of Reuss's and Voigt's bounds, and they give the sound speeds and the Debye temperature. The hydrostatic bulk modulus is a single crystal's, in the limit of zero pressure. The minimum conductivity is Cahill's estimate of what vibrations alone would carry in the same solid fully disordered, at high temperature, and isn't the crystal's.", "An elastically stable crystal can still have unstable vibrations.", "The remaining notes are on the crystal's structure and ground state.", "The gap in r²SCAN is typically 20 to 30% too narrow, by our tests."], "values": {"bulk_modulus_GPa": 78.4, "shear_modulus_GPa": 36.9, "young_modulus_GPa": 95.6, "poisson_ratio": 0.3, "elastically_stable": true, "elastic_constants_GPa": {"C11": 137, "C12": 40.6, "C13": 55.9, "C22": 146, "C23": 50.0, "C33": 130, "C44": 40.5, "C55": 40.0, "C66": 22.3}, "density_g_per_cm3": 4.74, "hydrostatic_bulk_modulus_GPa": 78.4, "bulk_modulus_bounds_GPa": [78.4, 78.4], "shear_modulus_bounds_GPa": [35.5, 38.3], "universal_anisotropy_index": 0.4, "bulk_over_shear_modulus": 2.13, "young_moduli_along_x_y_z_GPa": [110, 123, 98.5], "linear_compressibilities_along_x_y_z_per_TPa": [4.32, 4.21, 4.22], "longitudinal_sound_speed_km_per_s": 5.19, "transverse_sound_speed_km_per_s": 2.79, "mean_sound_speed_km_per_s": 3.11, "debye_temperature_K": 347, "minimum_lattice_thermal_conductivity_W_per_m_K": 0.84}, "structure": {"cell": {"a": 6.456, "b": 17.898, "c": 7.289}, "sites": [["Sr", "4c", 0.0412, 0.25, 0], ["Sr", "4d", 0.1855, 0.0805, 0.25], ["Sr", "4d", 0.495, 0.735, 0.25], ["Sr", "8e", 0.2913, 0.5753, 0.0065], ["Nb", "4d", 0.2783, 0.4069, 0.25], ["N", "4d", -0.0034, 0.4482, 0.25], ["N", "4d", 0.1423, 0.6761, 0.25], ["N", "4d", 0.4746, 0.489, 0.25], ["N", "8e", 0.352, 0.1539, 0.5317]], "relaxed_in": "r²SCAN", "starting_structure": "a measured one from the Crystallography Open Database"}, "ground_state": {"method": "r²SCAN", "program": "dft", "energy_above_hull_meV_per_atom": 0, "magnetic_order": "none"}, "run_times": {"this_property": ["r²SCAN relaxation in a fixed cell for the elastic constants, 3 runs (44 atoms, 24 k-points): from 4 s (6 steps) to 5 s (5 steps) on one H100 GPU, summing to 14 s.", "r²SCAN relaxation in a fixed cell for the elastic constants, 3 runs (44 atoms, 24 k-points): from 1.9 min (7 steps) to 2.4 min (5 steps) on 4 vCPUs, summing to 6.7 min.", "r²SCAN relaxation in a fixed cell for the elastic constants (44 atoms, 24 k-points, 3 steps): 18 s on 16 vCPUs (AMD EPYC).", "Together these used 31 vCPU-minutes and 14 s of an H100."]}}